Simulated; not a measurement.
{"formula": "Sc3Zr3CuTe2", "space_group": "P-62m", "property": "electric field gradients and quadrupole couplings", "method": {"name": "r²SCAN", "program": "dft", "known_error": "In our tests on 74 crystals, 83 quadrupole couplings of various elements lay typically 10% from the measured ones, and within 25% four times in five, though small ones can be far off."}, "notes": ["The gradients are for atoms at rest. Vzz is the tensor's principal value of largest size. A coupling is the size of eQVzz/h, for the isotope's tabulated quadrupole moment Q (Stone, IAEA, INDC(NDS)-0833, 2021).", "Spin–orbit coupling is left out, which can move the gradients at and beside Te. In our tests it moved some heavy elements' by next to nothing, and Bi's in Bi₂Se₃ by over half."], "caution": "Some of these results are doubtful; see the notes after them.", "structure": {"cell": {"a": 7.714, "c": 3.842}, "sites": [["Sc", "3f", 0.3982, 0, 0], ["Zr", "3g", 0.7638, 0, 0.5], ["Cu", "1a", 0, 0, 0], ["Te", "2d", "1/3", "2/3", 0.5]], "relaxed_in": "r²SCAN", "starting_structure": "a calculated one from the Open Quantum Materials Database"}, "values": {"sites": {"Sc": {"Vzz_1e21_V_per_m2": -3.79, "asymmetry": 0.48, "isotope": "45Sc", "quadrupole_coupling_size_MHz": 20.2, "highest_NQR_line_MHz": 4.22}, "Zr": {"Vzz_1e21_V_per_m2": 4.49, "asymmetry": 0.46, "isotope": "91Zr", "quadrupole_coupling_size_MHz": 19.1, "highest_NQR_line_MHz": 5.52}, "Cu": {"Vzz_1e21_V_per_m2": -3.22, "asymmetry": 0.0, "Vzz_axis": "along c", "isotope": "63Cu", "quadrupole_coupling_size_MHz": 17.1, "highest_NQR_line_MHz": 8.57}, "Te": {"Vzz_1e21_V_per_m2": -5.34, "asymmetry": 0.0}}}, "ground_state": {"method": "r²SCAN", "program": "dft", "energy_above_hull_meV_per_atom": 27, "magnetic_order": "none"}, "notes_on_the_results": {"notes": ["By Löwdin's projections, Cu's d orbitals hold 9.55 electrons, and dxy + dx²−y² − (dxz + dyz)/2 − dz² is +0.06, with z along the axis of Vzz. These counts move charge from anions to cations, so they compare only between sites with like neighbours, and to about 0.03 electron. A positive imbalance makes Vzz more positive, but uneven p orbitals, which aren't counted, often outweigh it.", "At Sc, Zr and Te, a coarser mesh of k-points may change the gradient by up to a quarter, or by 0.04 × 10²¹ V/m² where it is small."]}, "run_times": {"this_property": ["r²SCAN single point with electric field gradients (9 atoms, 2,541 k-points): 24 s on 16 vCPUs (AMD EPYC).", "r²SCAN single point with electric field gradients (9 atoms, 1,377 k-points): 50 s on 4 vCPUs (AMD EPYC).", "r²SCAN single point (9 atoms, 637 k-points): 35 s on 4 vCPUs (AMD EPYC).", "Together these used 12 vCPU-minutes."]}}